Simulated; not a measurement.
{"formula": "CaBi2Ta2O9", "space_group": "Cmc2_1", "property": "point defect", "of": {"defect": "Ta vacancy"}, "method": {"name": "DD-RSH-CAM supercell at one k-point, with the atoms held where r²SCAN left them after a search in PBEsol, and corrected for its size", "program": "VASP 6.6.1, with our DFT code for the band gap and the permittivities, and pydefect 0.10.1 for the correction", "known_error": "This sort of defect wasn't checked systematically, but donors' levels deeper than 0.1 eV were 0.4 eV from measured ones on average, and anion vacancies' 0.2 eV."}, "notes": ["Charges from +3 to −5 were calculated, in a supercell of 112 atoms whose images lie 11.0 Å apart. There, at one mean-value k-point, away from Γ, VASP relaxed 86 defect structures with PBEsol, and then, with r²SCAN, the best at each charge that the defect held. A relaxation stops, often at its first step in the second functional, once it is predicted to gain under 4 meV more in the first or 8 meV in the second, and that gain is counted. One that runs out of steps may have up to 50 meV left. The size correction (after Kumagai and Oba) uses a static permittivity of 55 to 68 by axis.", "Each charge's spin was chosen at a k-point that splits degenerate levels, and in PBEsol unless another came close there, so a higher one may be the true one. Only the nearest neighbours are listed, so longer bonds may be left out.", "The remaining notes are on the crystal's structure and ground state.", "With spin–orbit coupling a gap in r²SCAN is usually too narrow, so it needn't be nearer the real one than the gap without."], "caution": "Some of these results are doubtful; see the notes after them.", "structure": {"cell": {"a": 25.101, "b": 5.435, "c": 5.491}, "sites": [["Ca", "4a", 0, 0.2447, 0], ["Bi", "8b", 0.1989, 0.2213, 0.0418], ["Ta", "8b", 0.0815, 0.2525, 0.4659], ["O", "4a", 0, 0.3274, 0.4297], ["O", "8b", 0.0615, 0.0371, 0.7342], ["O", "8b", 0.0858, 0.4483, 0.1515], ["O", "8b", 0.1543, 0.1722, 0.4522], ["O", "8b", 0.251, 0.484, 0.2635]], "relaxed_in": "r²SCAN", "starting_structure": "a measured one from the Crystallography Open Database"}, "values": {"host_band_gap_eV": 5.0, "stable_charges": null, "transition_levels": [{"charges": "+3/+2", "above_valence_band_eV": 0.44, "below_conduction_band_eV": 4.56}, {"charges": "+2/0", "above_valence_band_eV": null, "below_conduction_band_eV": null}, {"charges": "0/-1", "above_valence_band_eV": null, "below_conduction_band_eV": null}, {"charges": "-1/-2", "above_valence_band_eV": 2.31, "below_conduction_band_eV": 2.69}, {"charges": "-2/-5", "above_valence_band_eV": null, "below_conduction_band_eV": null}]}, "ground_state": {"method": "r²SCAN", "program": "our DFT code", "energy_above_hull_meV_per_atom": 0, "magnetic_order": "none"}, "notes_on_the_results": {"notes": ["VASP then ran DD-RSH-CAM on ten of the defect's structures and on the perfect cell, with the atoms held. Those are the states that were stable in r²SCAN or might become so, and the hybrid hasn't tested any other charge. The valence-band top is the perfect cell's highest level, moved by r²SCAN's step from its k-point to the true top, and the gap of 5.0 eV is DD-RSH-CAM's by our DFT code. These values leave out spin–orbit coupling, which narrows the ground state's gap by 0.15 eV. DD-RSH-CAM's share of exact exchange falls from 100% at short range to 19% at long range, which is the inverse of the crystal's electronic permittivity, and is half way between at 0.3 Å. Where a band edge is made of d levels whose shell isn't full, DD-RSH-CAM's gap can be far too wide: by 1 to 3 eV in the monoxides from MnO to NiO (Liu et al., 2020, J. Phys.: Condens. Matter 32, 015502). In our tests it is 0.7 eV too wide in TiO₂, whose shell is empty, and in LiCoO₂, whose cobalt has no moment, it is 6.5 eV where HSE06 gives 4.2.", "The study in r²SCAN has these doubts. The closed shell at a charge of +1 came out unstable beside a stable open one, from whose structure it wasn't started. So a lower form or spin of it may have been missed, and its energy and levels aren't settled. The closed shell at a charge of −3 came out unstable beside a stable open one, from whose structure it wasn't started. So a lower form or spin of it may have been missed, and its energy and levels aren't settled. That charge may be the lowest in mid-gap, so the energy there isn't settled. With the Fermi level at the valence-band top, Bi on Ta's site and a distant vacancy of Bi together cost 1.4 eV less, so there this vacancy may turn into such a pair. The hybrid ran only on its structures, so a level beside a charge of +1 and −3 isn't settled here either.", "A hybrid can put a charge's structures and spins in another order than r²SCAN does, and tends to favour bonds between anions. So any other one that r²SCAN had relaxed was to be repeated too, if by r²SCAN's differences of energy it would come within 0.2 eV of being stable in DD-RSH-CAM, or within 0.8 eV where it has more such bonds than r²SCAN's choice. That added one run, at a charge of −1, but that changes none of the stable states.", "The level (+3/+2) lies 0.44 eV above the valence-band top and 4.56 eV below the conduction-band bottom. (−1/−2) lies 2.31 eV above the valence-band top and 2.69 eV below the conduction-band bottom.", "At a charge of −5, its 6 nearest O (at first 1.88 to 2.10 Å away) move about 0.25 Å outwards. At a charge of −2, with one unpaired electron and 93% of the atoms' spin on two O, one O atom nearby moves 1.7 Å, and then has 1 O at 1.36 Å. At a charge of −1, with two unpaired electrons and 95% of the atoms' spin on two O, one O atom nearby moves 1.4 Å, and then has 1 O at 1.23 Å. At a charge of 0, with one unpaired electron and 84% of the atoms' spin on two O, one O atom nearby moves 1.7 Å, and then has 2 O at 1.33 to 1.41 Å. At a charge of +2, with one unpaired electron and 85% of the atoms' spin on three O, one O atom nearby moves 1.4 Å, and then has 1 O at 1.33 Å, while 2 other O atoms move 0.8 to 1.3 Å, and 4 atoms have between them formed 2 O–O bonds of 1.25 to 1.33 Å.", "At a charge of +2, DD-RSH-CAM leaves a force of 4.1 eV/Å, net of any in the perfect cell, on an atom, so that state might gain up to some tenths of an eV by relaxing.", "At a charge of −3 or above, the vacancy's holes can bond the anions around it in many ways. So further starting structures brought those anions together, or moved one towards the empty site. The most promising new structures, if any, were also relaxed in r²SCAN, and count where it finds them clearly lower. A still lower one isn't ruled out. At a charge of −5 the correction for the cell's size is 1.4 eV. It takes the charge as a point, and hasn't been tested here at so high a charge, so what rests on that state is less sure than usual.", "Separate calculations, on this crystal or similar ones, suggest that, at a charge of +3, +2, +1, −3, −4 or −5, the vacancy may have a lower structure than this search found, in which an atom of another element has left its own site for the empty one. So the values that this is estimated to change most aren't given, and others may be off by some tenths of an eV. The other values and notes are for the structures that were found, which may persist behind a barrier that wasn't calculated.", "The remaining notes are on the crystal's structure and ground state.", "Learned potentials relaxed some other structures of this formula and put them higher, and DFT didn't calculate them, so one may still be lower.", "Without spin–orbit coupling, a wide gap in r²SCAN of an oxide of Bi is typically within about 10% of the measured edge of absorption."]}, "run_times": {"this_property": ["Our DFT code, r²SCAN DFPT permittivity and Born charges with their ground state (28 atoms, 36 k-points, further k-points of its own for the field's response): 3.2 min on 4 vCPUs (Intel Xeon Platinum 8488C).", "Our DFT code, RPA@r²SCAN dielectric matrix at one q-point with its ground state (28 atoms, 4 k-points, 1,562 empty bands, 150 eV screening cutoff): 82 s on 16 vCPUs (AMD EPYC).", "Our DFT code, DD-RSH-CAM single point (28 atoms, 20 k-points): 2.2 min on 16 vCPUs (AMD EPYC).", "Our DFT code, DD-RSH-CAM's screened stand-in single point with band energies (28 atoms, 20 k-points, bands at 2 k-points): 2.9 min on 16 vCPUs (AMD EPYC).", "Our DFT code, r²SCAN single point (28 atoms, 36 k-points): 22 s on 4 vCPUs (AMD EPYC).", "Our DFT code, HSE06 single point with band energies (28 atoms, 20 k-points, bands at 2 k-points): 2.3 min on 16 vCPUs (AMD EPYC).", "Our DFT code, r²SCAN single point with band energies (28 atoms, 72 k-points, bands at 4 k-points): 21 s on 16 vCPUs (AMD EPYC).", "Our DFT code, r²SCAN DFPT Γ-point phonons, permittivity and Born charges with their ground state (28 atoms, 36 k-points, further k-points of its own for the field's response): 5.5 min on 4 vCPUs (Intel Xeon 6975P-C).", "Our DFT code, r²SCAN DFPT Γ-point phonons with their ground state (28 atoms, 100 k-points): 2.7 min on 16 vCPUs (AMD EPYC).", "pydefect, finite-size charge corrections, 112 runs: 2 to 6 s each on 4 vCPUs (AMD EPYC), summing to 4.8 min.", "Its runs, timed or not, include those on the perfect crystal, and the semilocal search for the defect's structures."]}}